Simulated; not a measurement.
{"material": "Fd-3m MgCu₂(110) on Cmce Ga(111)", "family": "joints between two conductors", "design": {"substrate": "Ga", "film": "MgCu2", "fit": 1}, "method": "One abrupt interface between two stoichiometric slabs in vacuum, at 0 K, with the film strained to the substrate. Indices are on the axes of each space group's standard setting. Each crystal was relaxed beforehand in r²SCAN+rVV10 in VASP. The learned potential PET-MAD ranked its faces and endings, and with D3 chose the arrangement, and but for magnetic metals and some other magnets set the film's thinning and inner displacements and each slab's far face, which DFT holds as they are. r²SCAN+rVV10 in our DFT code (PAW, 480 eV, dipole correction) relaxed up to 6 Å on each side of the interface, and the same atoms of each slab alone, for up to three pairs of endings. The values are those of the pair with the highest work of separation less the cost of its two cuts, which is the potential's less what the bare slabs gain in DFT.", "check_against_measurements": {"summary": "The works were compared with published values for 30 pairs. The 6 pairs of solid elements, whose values rest on estimated surface energies, were 0.27 J/m² off (root mean square), but the 24 of a metal on a carbide, nitride or boride, mostly measured as liquid drops and then raised by 28% (the median by which the solid metals' calculated surface energies exceed their liquids' measured surface tensions), were 1.3 J/m² too high on average, and their differences hardly beat predicting none (1.15 against 1.26 J/m²). The work functions of 41 faces, nearly all of elements, were 0.31 eV off, and 0.11 eV too low on average. Works between other compounds, and the distance, are unchecked. About a fifth of the library was added after this comparison: most of its magnets, ordered alloys and semimetals, every crystal of over 24 atoms, and those with Pr, Nd or a noble gas.", "properties": {"work of separation": {"bar": "missed, with an error in a change of 1.18 J/m², against a bar of 0.45 and 1.44 for predicting no change", "least_change_taken_as_resolved": "1.45 J/m²"}, "contact potential": {"bar": "missed, with an error in a change of 0.41 eV, against a bar of 0.30 and 0.82 for predicting no change", "least_change_taken_as_resolved": "0.45 eV"}}}, "warnings": ["Nothing tests how far the two crystals would react in time, or whether this interface could be grown. Other faces, endings or oxygen contents can give very different values."], "caution": "Some of these results are doubtful; see the notes after them.", "substrate": {"formula": "Ga", "space_group": "Cmce", "lattice_lengths_A": [4.465, 7.564, 4.483], "face": "(111)", "cells_in_the_ending": 1, "outer_planes_before_relaxing": "Ga, Ga at 0.5 Å, Ga at 0.9 Å, Ga at 1.4 Å", "bare_work_function_eV": 4.3}, "film": {"formula": "MgCu2", "space_group": "Fd-3m", "lattice_lengths_A": [6.94, 6.94, 6.94], "face": "(110)", "cells_in_the_ending": 1, "outer_planes_before_relaxing": "Cu₂, Mg₂Cu₂ at 1.2 Å, Cu₂ at 2.5 Å", "on_the_relaxed_bare_face": "each element's outermost atom lies at a depth of 0.0 Å for Cu and 1.0 Å for Mg", "note": "The lattice lengths are the unstrained crystal's, and the bare levels the strained film's.", "bare_work_function_eV": 4.13}, "fit": "3 cells of MgCu₂(110) on 4 of Ga(111), with [1-1-2] along [1-10], in 103.7 Å² and 154 atoms; the film is strained by +3.4% and −1.8% in the plane and −0.3% along its normal", "values": {"work_of_separation_J_per_m2": 2.54, "shortest_distance_across_A": 2.41, "contact_potential_eV": -0.17}, "standard_errors": {}, "definitions": {"work_of_separation_J_per_m2": "The energy to part the interface into two relaxed slabs, with the film still strained.", "shortest_distance_across_A": "The shortest distance between an atom of the substrate and one of the film.", "contact_potential_eV": "The film's work function less the substrate's, on the bare faces that join."}, "search": ["the learned potential PET-MAD, with D3's dispersion, relaxed 32 placings of 3 pairs of endings, and has a work of separation of 2.72 J/m² for this one", "Ga ends, before relaxing and in one cell of its face, in Ga, Ga at 0.5 Å, Ga at 0.9 Å, Ga at 1.4 Å", "MgCu₂ ends, before relaxing and in one cell of its face, in Cu₂, Mg₂Cu₂ at 1.2 Å, Cu₂ at 2.5 Å"], "other_endings": ["in the same DFT with MgCu₂ ending in Cu, Mg₂Cu₂ at 1.2 Å, Cu₂ at 2.5 Å (the cut goes through a plane of Cu₂, and leaves it partly filled, with Cu), which ranks 0.26 J/m² behind: contact potential −0.25 eV and work of separation 2.28 J/m², with a bare work function of 4.05 eV for MgCu₂ and Cu–Ga nearest across (its joined cell's furthest atom, of Ga, moved 2.01 Å; less sure, for a rearranged joined cell)", "in the same DFT with MgCu₂ ending in Mg₂Cu₂, Cu₂ at 1.2 Å, Mg₂Cu₂ at 2.5 Å, which ranks 0.26 J/m² behind: contact potential −0.31 eV and work of separation 2.27 J/m², with a bare work function of 3.99 eV for MgCu₂ and Cu–Ga nearest across (its joined cell's furthest atom, of Ga, moved 2.16 Å; less sure, for a rearranged joined cell)"], "bonding": "shortest distance across 2.41 Å (Cu–Ga, the film's atom first); contacts within 1.17 times their covalent radii and 0.7 Å of both atoms' shortest: Cu–Ga 41.4 per nm² at 2.41–2.96 Å, Mg–Ga 10.6 per nm² at 2.67–3.05 Å", "structure": {"cell_A": [[-8.783, 0.0, 0.0], [-0.147, -11.812, 0.0], [0.0, 0.0, 35.84]], "symbols": "Ga Ga Ga Ga Ga Ga Ga Ga Ga Ga Ga Ga Ga Ga Ga Ga Ga Ga Ga Ga Ga Ga Ga Ga Ga Ga Ga Ga Ga Ga Ga Ga Ga Ga Ga Ga Ga Ga Ga Ga Ga Ga Ga Ga Ga Ga Ga Ga Ga Ga Ga Ga Ga Ga Ga Ga Ga Ga Ga Ga Ga Ga Ga Ga Mg Mg Cu Cu Cu Cu Mg Mg Cu Cu Cu Cu Mg Mg Cu Cu Cu Cu Mg Mg Cu Cu Cu Cu Mg Mg Cu Cu Cu Cu Mg Mg Cu Cu Cu Cu Mg Mg Cu Cu Cu Cu Mg Mg Cu Cu Cu Cu Mg Mg Cu Cu Cu Cu Mg Mg Cu Cu Cu Cu Mg Mg Cu Cu Cu Cu Mg Mg Cu Cu Cu Cu Mg Mg Cu Cu Cu Cu Mg Mg Cu Cu Cu Cu Mg Mg Cu Cu Cu Cu", "substrate_atoms": 64, "positions_from_the_learned_potential_A": [[-6.67, -1.33, 7.14], [-3.24, -3.78, 7.35], [-5.47, -4.94, 7.5], [-4.52, -1.66, 8.26], [-4.36, -3.86, 9.82], [-7.6, -0.32, 10.09], [-5.56, -1.6, 10.7], [-6.66, -4.03, 11.14], [-4.26, -0.37, 12.76], [-5.43, -2.75, 13.18], [-3.36, -4.06, 13.56], [-6.57, -0.57, 14.24], [-6.94, -2.97, 15.46], [-3.1, -5.76, 17.15], [-0.07, -1.78, 16.98], [-4.68, -3.52, 16.7], [-2.27, -1.33, 7.14], [-7.63, -3.78, 7.35], [-1.08, -4.94, 7.5], [-0.13, -1.66, 8.26], [-8.75, -3.86, 9.82], [-3.2, -0.32, 10.09], [-1.17, -1.6, 10.7], [-2.26, -4.03, 11.14], [-8.63, -0.24, 12.79], [-0.96, -2.67, 13.07], [-7.81, -4.16, 13.46], [-2.22, -0.61, 14.19], [-1.9, -3.26, 15.45], [-7.76, -6.81, 16.57], [-3.45, -1.28, 16.45], [-0.39, -4.65, 17.06], [-4.54, -7.24, 7.14], [-1.12, -9.69, 7.35], [-3.35, -10.85, 7.5], [-2.4, -7.57, 8.26], [-2.24, -9.77, 9.82], [-5.47, -6.22, 10.09], [-3.44, -7.5, 10.7], [-4.53, -9.94, 11.14], [-2.02, -6.28, 12.68], [-3.26, -8.8, 13.15], [-1.22, -9.97, 14.05], [-4.45, -6.4, 13.7], [-4.74, -8.42, 15.36], [-1.77, -11.22, 16.55], [-5.49, -5.79, 15.91], [-3.19, -8.85, 17.23], [-0.15, -7.24, 7.14], [-5.51, -9.69, 7.35], [-7.74, -10.85, 7.5], [-6.79, -7.57, 8.26], [-6.63, -9.77, 9.82], [-1.08, -6.22, 10.09], [-7.83, -7.5, 10.7], [-0.14, -9.94, 11.14], [-6.58, -6.34, 12.55], [-7.78, -8.74, 13.23], [-5.71, -10.05, 13.65], [-8.67, -6.49, 14.17], [-8.89, -9.19, 16.33], [-6.11, -0.61, 16.82], [-2.08, -7.3, 15.37], [-6.24, -9.73, 16.97], [-4.74, -1.77, 28.7], [-4.63, -4.86, 28.7], [-3.27, -7.25, 28.57], [-1.78, -5.28, 28.68], [-6.79, -3.35, 27.72], [-2.58, -3.28, 27.72], [-3.21, -5.77, 26.32], [-0.35, -4.8, 26.32], [-4.68, -3.31, 26.38], [-6.17, -5.28, 26.4], [-2.48, -3.31, 25.2], [-6.88, -3.32, 25.2], [-4.65, -1.83, 23.98], [-4.71, -4.8, 23.98], [-3.26, -7.25, 23.98], [-1.78, -5.28, 23.98], [-6.88, -3.31, 22.77], [-2.48, -3.31, 22.77], [-3.22, -5.78, 21.58], [-0.34, -4.78, 21.59], [-4.68, -3.31, 21.59], [-6.17, -5.28, 21.58], [-2.51, -3.3, 20.34], [-6.85, -3.31, 20.33], [-4.69, -1.82, 19.16], [-4.74, -4.83, 19.25], [-3.28, -7.26, 19.2], [-1.76, -5.28, 19.18], [-6.87, -3.36, 17.88], [-2.51, -3.25, 17.88], [-7.71, -5.71, 28.7], [-7.61, -8.8, 28.7], [-6.24, -11.19, 28.57], [-4.75, -9.22, 28.68], [-0.98, -7.29, 27.72], [-5.55, -7.21, 27.72], [-6.18, -9.71, 26.32], [-3.32, -8.74, 26.32], [-7.66, -7.25, 26.38], [-0.36, -9.22, 26.4], [-5.46, -7.25, 25.2], [-1.07, -7.26, 25.2], [-7.63, -5.76, 23.98], [-7.69, -8.74, 23.98], [-6.24, -11.19, 23.98], [-4.75, -9.22, 23.98], [-1.08, -7.25, 22.78], [-5.46, -7.25, 22.77], [-6.21, -9.72, 21.56], [-3.32, -8.74, 21.58], [-7.66, -7.25, 21.59], [-0.35, -9.22, 21.59], [-5.51, -7.25, 20.32], [-1.05, -7.26, 20.34], [-7.66, -5.74, 19.23], [-7.68, -8.71, 19.19], [-6.22, -11.2, 19.1], [-4.79, -9.23, 19.15], [-1.09, -7.37, 17.86], [-5.58, -7.29, 17.83], [-1.91, -9.65, 28.7], [-1.66, -0.92, 28.7], [-0.29, -3.32, 28.57], [-7.58, -1.34, 28.68], [-3.96, -11.23, 27.72], [-8.53, -11.15, 27.72], [-0.23, -1.83, 26.32], [-6.15, -0.86, 26.32], [-1.85, -11.19, 26.38], [-3.19, -1.35, 26.4], [-8.44, -11.18, 25.2], [-4.05, -11.19, 25.2], [-1.82, -9.7, 23.98], [-1.73, -0.86, 23.98], [-0.29, -3.31, 23.98], [-7.58, -1.34, 23.98], [-4.05, -11.19, 22.77], [-8.43, -11.19, 22.77], [-0.23, -1.82, 21.56], [-6.13, -0.86, 21.56], [-1.84, -11.2, 21.57], [-3.2, -1.34, 21.57], [-8.43, -11.17, 20.31], [-4.03, -11.19, 20.34], [-1.74, -9.74, 19.28], [-1.74, -0.9, 19.18], [-0.29, -3.27, 19.19], [-7.54, -1.32, 19.11], [-3.95, -11.19, 17.87], [-8.42, -11.15, 17.8]], "relaxed_positions_A": [[-6.67, -1.33, 7.14], [-3.24, -3.78, 7.35], [-5.47, -4.94, 7.5], [-4.52, -1.66, 8.26], [-4.36, -3.86, 9.82], [-7.6, -0.32, 10.09], [-5.56, -1.6, 10.7], [-6.66, -4.03, 11.14], [-4.23, -0.4, 12.76], [-5.44, -2.75, 13.19], [-3.35, -4.09, 13.5], [-6.54, -0.54, 14.31], [-6.96, -2.96, 15.46], [-3.12, -5.75, 17.17], [-0.06, -1.76, 17.02], [-4.71, -3.52, 16.75], [-2.27, -1.33, 7.14], [-7.63, -3.78, 7.35], [-1.08, -4.94, 7.5], [-0.13, -1.66, 8.26], [-8.75, -3.86, 9.82], [-3.2, -0.32, 10.09], [-1.17, -1.6, 10.7], [-2.26, -4.03, 11.14], [-8.58, -0.27, 12.81], [-0.96, -2.66, 13.09], [-7.82, -4.19, 13.44], [-2.19, -0.6, 14.23], [-1.92, -3.27, 15.45], [-7.78, -6.83, 16.64], [-3.45, -1.29, 16.47], [-0.39, -4.64, 17.1], [-4.54, -7.24, 7.14], [-1.12, -9.69, 7.35], [-3.35, -10.85, 7.5], [-2.4, -7.57, 8.26], [-2.24, -9.77, 9.82], [-5.47, -6.22, 10.09], [-3.44, -7.5, 10.7], [-4.53, -9.94, 11.14], [-1.98, -6.33, 12.7], [-3.23, -8.83, 13.17], [-1.18, -9.99, 14.07], [-4.43, -6.43, 13.74], [-4.77, -8.47, 15.37], [-1.77, -11.23, 16.59], [-5.55, -5.77, 15.92], [-3.19, -8.87, 17.25], [-0.15, -7.24, 7.14], [-5.51, -9.69, 7.35], [-7.74, -10.85, 7.5], [-6.79, -7.57, 8.26], [-6.63, -9.77, 9.82], [-1.08, -6.22, 10.09], [-7.83, -7.5, 10.7], [-0.14, -9.94, 11.14], [-6.56, -6.37, 12.56], [-7.77, -8.75, 13.23], [-5.69, -10.05, 13.6], [-8.65, -6.52, 14.21], [-8.95, -9.19, 16.4], [-6.07, -0.6, 16.88], [-2.15, -7.32, 15.38], [-6.27, -9.74, 17.01], [-4.74, -1.78, 28.78], [-4.63, -4.87, 28.78], [-3.27, -7.26, 28.65], [-1.78, -5.29, 28.76], [-6.79, -3.36, 27.79], [-2.58, -3.29, 27.79], [-3.21, -5.78, 26.4], [-0.35, -4.81, 26.4], [-4.68, -3.32, 26.46], [-6.17, -5.29, 26.47], [-2.48, -3.32, 25.28], [-6.88, -3.33, 25.28], [-4.65, -1.84, 24.06], [-4.71, -4.81, 24.06], [-3.26, -7.26, 24.06], [-1.78, -5.29, 24.06], [-6.88, -3.31, 22.82], [-2.48, -3.33, 22.83], [-3.22, -5.78, 21.62], [-0.34, -4.78, 21.63], [-4.67, -3.32, 21.64], [-6.18, -5.29, 21.62], [-2.5, -3.3, 20.38], [-6.85, -3.31, 20.37], [-4.68, -1.83, 19.2], [-4.74, -4.84, 19.28], [-3.3, -7.26, 19.22], [-1.76, -5.28, 19.22], [-6.89, -3.38, 17.9], [-2.52, -3.26, 17.91], [-7.71, -5.72, 28.78], [-7.61, -8.81, 28.78], [-6.24, -11.2, 28.65], [-4.76, -9.23, 28.76], [-0.98, -7.3, 27.79], [-5.56, -7.22, 27.79], [-6.18, -9.72, 26.4], [-3.33, -8.74, 26.4], [-7.66, -7.26, 26.46], [-0.36, -9.23, 26.47], [-5.46, -7.25, 25.28], [-1.07, -7.26, 25.28], [-7.63, -5.77, 24.06], [-7.69, -8.75, 24.06], [-6.24, -11.2, 24.06], [-4.76, -9.23, 24.06], [-1.08, -7.26, 22.84], [-5.46, -7.26, 22.83], [-6.21, -9.72, 21.61], [-3.33, -8.73, 21.63], [-7.66, -7.26, 21.64], [-0.36, -9.22, 21.64], [-5.51, -7.26, 20.37], [-1.06, -7.26, 20.41], [-7.68, -5.74, 19.28], [-7.69, -8.71, 19.22], [-6.22, -11.2, 19.17], [-4.8, -9.23, 19.18], [-1.11, -7.38, 17.92], [-5.56, -7.28, 17.86], [-1.91, -9.65, 28.78], [-1.66, -0.93, 28.78], [-0.29, -3.32, 28.65], [-7.58, -1.35, 28.76], [-3.96, -11.23, 27.79], [-8.53, -11.16, 27.79], [-0.23, -1.84, 26.4], [-6.16, -0.87, 26.4], [-1.85, -11.2, 26.46], [-3.19, -1.35, 26.47], [-8.44, -11.19, 25.28], [-4.05, -11.2, 25.28], [-1.82, -9.71, 24.06], [-1.73, -0.87, 24.06], [-0.29, -3.32, 24.06], [-7.58, -1.35, 24.06], [-4.05, -11.19, 22.84], [-8.43, -11.2, 22.83], [-0.23, -1.83, 21.61], [-6.13, -0.86, 21.6], [-1.85, -11.2, 21.64], [-3.19, -1.35, 21.62], [-8.43, -11.17, 20.37], [-4.05, -11.2, 20.4], [-1.76, -9.74, 19.33], [-1.72, -0.89, 19.22], [-0.29, -3.27, 19.23], [-7.53, -1.32, 19.14], [-3.94, -11.2, 17.92], [-8.42, -11.14, 17.85]], "largest_force_eV_per_A": 0.018}, "notes_on_the_results": {"warnings": ["The joined cell has rearranged, moving an atom of Ga in Ga by 1.7 Å, and another search could end elsewhere."]}, "run_times": ["structure search with the learned potential PET-MAD and D3 (154 atoms): 413 s on 16 vCPUs (Intel Xeon).", "r²SCAN+rVV10 relaxation of a slab in our DFT code, 7 runs (64 to 154 atoms): 72 to 774 s each on 16 vCPUs (Intel Xeon).", "r²SCAN+rVV10 single point of a slab in our DFT code, 3 runs (154 atoms): 371 to 465 s each on 60 vCPUs (Intel Xeon).", "r²SCAN+rVV10 single point of a slab in our DFT code, 4 runs (64 to 90 atoms): 67 to 453 s each on 16 vCPUs (Intel Xeon)."]}